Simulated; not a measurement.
{"formula": "RbSrSb", "space_group": "Pnma", "property": "Mössbauer parameters", "of": {"nucleus": "121Sb"}, "method": {"name": "r²SCAN+rVV10", "program": "dft", "known_error": "In our tests its isomer shifts missed 16 measured ones by 0.5 mm/s on average, and its quadrupole couplings missed 83 measured ones of various elements, three of them Sb's, by 10% in the median."}, "notes": ["The parameters are for atoms at rest. Velocities are for the γ ray of 37.13 keV. The coupling is eQVzz, for the ground level's tabulated quadrupole moment Q of −543 mb (Stone, IAEA, INDC(NDS)-0833, 2021).", "The isomer shift is against InSb, from the density at the nucleus by a straight line that is fitted to the measured shifts of 16 sites. In our tests that line put InSb itself at +0.47 mm/s, and not at zero. How well it ranks similar crystals hasn't been tested.", "Spin–orbit coupling is left out, which can move the gradients at and beside Sb. In our tests it moved some heavy elements' by next to nothing, and Bi's in Bi₂Se₃ by over half.", "The remaining notes are on the crystal's structure and ground state.", "The gap in r²SCAN+rVV10 is typically 20 to 30% too narrow, by our tests."], "caution": "The crystal's structure or ground state is in some doubt; see the notes after the results.", "values": {"sites": {"Sb": {"isomer_shift_mm_per_s": 1.36, "quadrupole_coupling_mm_per_s": -0.97, "Vzz_1e21_V_per_m2": 2.2, "asymmetry": 0.13, "Vzz_axis": "at 59° to its shortest bond (to Sr)"}}}, "structure": {"cell": {"a": 9.311, "b": 5.525, "c": 9.633}, "sites": [["Rb", "4c", 0.0108, 0.25, 0.173], ["Sr", "4c", 0.1494, 0.25, 0.5815], ["Sb", "4c", 0.292, 0.25, 0.8975]], "relaxed_in": "r²SCAN+rVV10", "starting_structure": "a calculated one from the Open Quantum Materials Database"}, "ground_state": {"method": "r²SCAN+rVV10", "program": "dft", "energy_above_hull_meV_per_atom": 0, "magnetic_order": "none"}, "notes_on_the_results": {"notes": ["By Löwdin's projections, Sb's valence shell holds 1.56 s and 4.34 p electrons, of which the p orbital along the axis of Vzz holds 1.45 electrons, and the two across it 1.44 each on average. These counts move charge from anions to cations, so they compare only between sites with like neighbours, and to about 0.03 electron. In our tests an imbalance of under 0.2 electron followed the gradient poorly. In a few test crystals an s electron was worth about −19 mm/s of shift, and a p electron +1.", "The remaining notes are on the crystal's structure and ground state.", "Learned potentials relaxed some other structures of this formula and put them higher, and DFT didn't calculate them, so one may still be lower."]}, "run_times": {"this_property": ["r²SCAN+rVV10 single point with electric field gradients (12 atoms, 90 k-points): 52 s on 4 vCPUs (Intel Xeon).", "r²SCAN+rVV10 single point (12 atoms, 90 k-points): 70 s on 4 vCPUs (Intel Xeon).", "Together these used 8.1 vCPU-minutes."]}}